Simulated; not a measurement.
{"formula": "EuZn2Sn2", "space_group": "P2_1/m", "property": "magnetic moments under pressure", "method": {"name": "r²SCAN, from cells of slightly less and more volume with the shape and atoms relaxed, at 0 K", "program": "dft", "known_error": "In our tests of r²SCAN on three strongly magnetic metals, the net moment's fall with pressure was within 12% of the measured one in two of them, but three times too small in YFe₂, and in 29 crystals whose d ln m/d ln V was 1 or more, another meta-GGA found no magnetic order in half, and typically differed by a factor of two in the rest."}, "notes": ["The values leave out spin–orbit coupling.", "The remaining notes are on the crystal's structure and ground state.", "r²SCAN puts Eu's filled 4f levels too high, which narrows the gap of a compound of divalent Eu or closes it, and its volume can be 5% too small.", "r²SCAN can choose the wrong magnetic order in a metal."], "caution": "Some of these results are doubtful; see the notes after them.", "structure": {"cell": {"a": 4.664, "b": 4.506, "c": 11.212, "beta": 90.95}, "sites": [["Eu", "2e", 0.2264, 0.25, 0.2474], ["Zn", "2e", 0.2501, 0.25, 0.6386], ["Zn", "2e", 0.7987, 0.25, 0.9978], ["Sn", "2e", 0.2976, 0.25, 0.8694], ["Sn", "2e", 0.7471, 0.25, 0.5032]], "relaxed_in": "r²SCAN", "starting_structure": "a calculated one from the Materials Project"}, "values": {"log_moment_slope_with_log_volume": 0.0, "hydrostatic_bulk_modulus_GPa": 55.7}, "ground_state": {"method": "r²SCAN", "program": "dft", "energy_above_hull_meV_per_atom": 11, "magnetic_order": "antiferromagnetic", "kind_of_order_is_decided_in_this_method": false}, "notes_on_the_results": {"notes": ["With 2% less and more volume (steps of 0.02 in ln V), and the shape and atoms relaxed, in the same magnetic order, the pressure changes by +1.17 and −1.06 GPa, which is a bulk modulus of 55.7 GPa. Each 1% of volume changes a by 0.33%, b by 0.37% and c by 0.30%, and the angles too.", "The integral of the spin density's size, which is 1.44 μB per atom, changes by −0.01% when squeezed and by +0.01% when stretched, so d ln m/d ln V is 0.00.", "Its elastic constants didn't settle whether the structure is mechanically stable, and these results are for it with its symmetry kept.", "The remaining notes are on the crystal's structure and ground state.", "The magnetic order is undecided, since the lowest states are too close to rank with confidence."]}, "run_times": {"this_property": ["r²SCAN relaxation in a fixed cell, 9 runs (20 atoms, 216 k-points, spin-polarised): from 64 s (2 steps) to 2.0 min (4 steps) on 16 vCPUs (AMD EPYC), summing to 14 min."]}}